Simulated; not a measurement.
{"formula": "CaUI6", "space_group": "C2/c", "property": "magnetic ordering temperature, exchange couplings and magnons", "method": {"name": "r²SCAN+rVV10 fit to collinear orders' energies, with a classical Monte Carlo", "program": "The DFT code and UppASD 6.0.2", "known_error": "Our tests had too few crystals with such spins to give its error."}, "notes": ["These values belong to the calculated collinear order, which may well not be the real one, and another order would have others.", "The couplings are from the energies of collinear orders, with the relaxed crystal held. 11 runs were made, in cells of up to 32 atoms. The k-meshes have 16 to 32 points.", "The Curie–Weiss temperature is much rougher than an ordering temperature, and can have the wrong sign where couplings compete.", "With the same couplings, quantum spins S would have mean-field and Curie–Weiss temperatures (S + 1)/S times as large as these classical ones.", "The remaining notes are on the crystal's structure and ground state.", "A partly filled 5f shell has several states in r²SCAN, and a calculation can end in one that is up to 0.1 eV per atom above the lowest, with another gap and another ranking of the magnetic orders.", "The ground state's moments on uranium are the spins alone, without the orbital moments that spin–orbit coupling brings. The real moments on uranium, and their order, may be quite different, or they may vanish.", "r²SCAN puts the filled 5f levels of uranium too high and the empty ones too low, so the real gap may be much wider than r²SCAN's, as it was by 1.5 to 2 eV in our tests of three dioxides.", "With spin–orbit coupling a gap in r²SCAN+rVV10 is usually too narrow, so it needn't be nearer the real one than the gap without.", "r²SCAN+rVV10 can choose the wrong magnetic order, or give one to a crystal that really has none."], "caution": "Some of these results are doubtful; see the notes after them.", "values": {"curie_temperature_K": null}, "structure": {"cell": {"a": 7.577, "b": 13.105, "c": 14.26, "beta": 100.17}, "sites": [["Ca", "4e", 0, 0.0832, 0.25], ["U", "4e", 0, 0.4165, 0.25], ["I", "8f", 0.116, 0.2552, 0.1224], ["I", "8f", 0.12, 0.4219, 0.6248], ["I", "8f", 0.1355, 0.0827, 0.6233]], "relaxed_in": "r²SCAN+rVV10", "starting_structure": "a guess, made by putting other elements into another crystal's structure, and relaxing or resizing it with learned potentials"}, "ground_state": {"method": "r²SCAN+rVV10", "program": "dft", "energy_above_hull_meV_per_atom": 0, "magnetic_order": "ferromagnetic", "kind_of_order_is_decided_in_this_method": false}, "notes_on_the_results": {"notes": ["The fit is too poor for any of the figures below to be given as a value. Such a misfit comes from couplings of more than two spins, from orbitals that are filled differently in different orders, or from longer couplings than could be fitted.", "They are fitted to E = −Σ J e·e over pairs of unit vectors, so a positive J favours parallel spins. There are 4 couplings, out to 8.6 Å, which take in those of longer bonds. Of the couplings, 1 is too small to tell from none, and taken as none. The fit misses the energies by 0.05 meV per spin, where those energies span 0.47 meV per spin. The spins are U 2.0 μB, by the orders' net moments. Spin–orbit coupling is left out, and the functional describes the f moments of U badly, so what follows may be far from the truth.", "The chief couplings in meV, each with the first atom's number of such neighbours: U–U −0.07 (6 at 7.57 Å), +0.07 (2 at 8.64 Å).", "All of one atom's couplings add up to: U −0.30 meV.", "Cooled in UppASD, the model ends in a spiral with a period of about 11 Å, 0.33 meV per spin below this order. In that state the U–U pairs at 7.57 Å that are parallel in this order have a mean cosine of −0.50.", "In a classical Monte Carlo (UppASD) the cooled state orders at 0.79 K, against 1.4 K in mean field. That state isn't the collinear order that was calculated. The Curie–Weiss temperature is −1.1 K for these classical spins.", "The remaining notes are on the crystal's structure and ground state.", "The magnetic order is undecided, since the lowest states are too close to rank with confidence. The spins lie 7.5 Å or more apart and hardly couple, so they would be paramagnetic at all but the lowest temperatures.", "The gap depends on the order: in r²SCAN+rVV10 and on the same k-points, another state, with opposed spins and no net moment, has a gap that is 0.05 eV wider."]}, "run_times": {"this_property": ["r²SCAN+rVV10 single point, 11 runs (spin-polarised): from 15 s (16 atoms, 32 k-points) to 38 s (32 atoms, 16 k-points) on 16 vCPUs (AMD EPYC), summing to 5.0 min.", "UppASD, classical Heisenberg Monte Carlo temperature scan with the model's ground state (2 spins and 8 couplings per cell, supercells of some thousands of spins): 26 s on 16 vCPUs (AMD EPYC).", "Together these used 87 vCPU-minutes."]}}